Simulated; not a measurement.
{"material": "A free film of polar orthorhombic (Pca2₁) Hf0.5Zr0.5O2 with (010) faces, 4 layers of cations thick, with its lattice free, bare", "series": ["A free film of polar orthorhombic (Pca2₁) Hf0.5Zr0.5O2 with (010) faces, 4 layers of cations thick, bare. What changes is the strain.", "A free film of polar orthorhombic (Pca2₁) Hf0.5Zr0.5O2 with (010) faces, with its lattice free, bare. What changes is the thickness.", "A free film of a compound in the phase polar orthorhombic (Pca2₁) with (010) faces, 4 layers of cations thick, with its lattice free, bare. What changes is the compound.", "A free film of Hf0.5Zr0.5O2 with faces that come from the fluorite cube's {100}, 4 layers of cations thick, with its lattice free, bare. What changes is the phase and its face."], "method": "Plane-wave PAW DFT in VASP 6.6.1, with static nuclei and a 600 eV cutoff, on a neutral periodic film of Zr4Hf4O16 with 14 Å of vacuum and a dipole correction. It was cut from the crystal's r²SCAN+rVV10 structure (indexed on a cell of 5.248, 5.039 and 5.061 Å at 90.0°, 90.2° and 90.0°), with a face of 5.061 × 5.248 Å at 90.2°. Hf and Zr fill alternate planes, which cross the film. Energies are on a 2×2 k-mesh that is shifted off Γ. Levels are on a 2×2 one with Γ, which can miss a band's edge, and so are HSE06's energies, as differences from r²SCAN+rVV10's. One-shot HSE06 is HSE06's energy and levels on r²SCAN+rVV10's orbitals, without self-consistency. There is no vibrational energy, substrate or electrode. It began as the film that was found at that lattice with the help of the learned potential PET-MAD, whose search is in its own record, and r²SCAN+rVV10 then relaxed its atoms and its face's cell, with steps from PET-MAD. Areas are those before that, and its bonds are compared with the crystal's with that strain undone. Every atom was free, with no symmetry. The other functionals' values are single points on that structure and on its crystal's. By our own marks, a film keeps its phase if at most a twentieth of its middle layers' bonds break, as few are new, and as vectors they lie within 0.35 Å of the crystal's on average. A bond that moves by over 1.2 Å counts as broken.", "known_errors": ["r²SCAN+rVV10's bare surface energies, as means over Wulff shapes, against 17 measured on oxides, nearly all by calorimetry on powders: 28% off on average (our mark is 25%), and 7 are too large in size; the changes between them are 79% off (mark 50%), and 37 of 49 go the right way. This missed our marks. The measurements disagree too: monoclinic ZrO2 has 3.45 J/m² by its heat of solution (Radha et al., 2009), and 1.93 by that of adsorbing water (Drazin and Castro, 2015).", "r²SCAN+rVV10's shifts of the outer atoms, against 18 from diffraction on TiO2, Al2O3, MgO and ZnO: 64% off on average (our mark is 40%), and 12 are too large in size; 16 of 18 have the right sign. This missed our marks.", "The crystals' ionisation energies in HSE06, one-shot or self-consistent, against 9 from photoemission on oxides and GaN: 7% off on average (our mark is 10%), and 3 are too large in size; the changes between them are 71% off (mark 50%), and 24 of 27 go the right way. This missed our marks.", "A search with twice the effort, from another seed, found a lower form, by over 0.02 J/m², in 0 of 40 bare films that keep their phase. The largest gain was 0.00 J/m², or 0% of their mean surface energy.", "The records give the forms so found, but a film with no such start may have missed as much.", "In PBEsol, Quantum ESPRESSO's energies for each area differ from VASP's by 1.1% on average, in 82 of our bare films.", "On average over the 306 of our bare Hf0.5Zr0.5O2 films that had both, one-shot HSE06 differs from self-consistent HSE06 by 0.2% in the energy for each area, +0.05 eV (+0.6%) in the ionisation energy and +0.13 eV (+2.4%) in the gap."], "doubts": ["Some of these results are doubtful; see the notes after them."], "thickness_at_the_crystal's_density_nm": 1.01, "r²SCAN+rVV10_phase": "Of the 44 bonds that its middle has as cut, it has broken 0, and it has made 0 new. As vectors they lie 0.17 Å from the crystal's. The coordination there is 6.8. So it keeps its phase.", "energies": {"about": "The film's energy over that of its crystal, for the area of its two faces, so it's their mean.", "surface_energy_J_per_m2": {"r²SCAN+rVV10": 2.154, "r²SCAN": 1.909, "PBEsol": 1.761, "LDA": 1.994, "one-shot HSE06": 1.78, "HSE06": 1.776, "spread_as_percent_of_the_main_value": 18}, "the_compound's_usual_phase": "monoclinic (P2₁/c)", "the_film's_energy_over_that_phase's_crystal_meV_per_cation": {"r²SCAN+rVV10": 931.6, "r²SCAN": 846.0, "PBEsol": 785.2, "LDA": 869.8, "one-shot HSE06": 804.0, "HSE06": 802.6}, "its_own_crystal's_part_of_that_meV_per_cation": {"r²SCAN+rVV10": 38.7, "r²SCAN": 54.6, "PBEsol": 55.2, "LDA": 43.3, "one-shot HSE06": 66.1, "HSE06": 66.5}}, "r²SCAN+rVV10_stress": {"principal_strains_percent": [1.91, -0.99], "energy_gained_by_freeing_the_lattice_meV_per_cation": 11.7}, "r²SCAN+rVV10_polarisation": {"cations'_mean_shift_against_the_anions_along_x_y_and_the_normal_A": {"in_the_crystal": [-0.288, 0.015, 0.0], "in_the_film's_middle": [-0.307, 0.003, 0.0]}, "about_that_shift": "The film's is the crystal's, plus the mean change in each middle cation's offset from the centre of the 8 anions that are its nearest in the unstrained crystal.", "that_shift_in_the_middle_along_the_crystal's_as_percent_of_it": 106}, "levels_eV": {"the_top's_vacuum_over_the_bottom's": {"r²SCAN+rVV10": 0.0, "r²SCAN": 0.0, "PBEsol": 0.0, "LDA": 0.0, "HSE06": 0.0}, "about_the_edges": "Against the vacuum beside each face. The film's own edges are its last filled and first empty levels, wherever in the film they lie. The crystal's edges are those of the bulk, placed by the mean potential at the middle layers' cations, so they leave out surface states and confinement.", "the_film's_own_edges": {"r²SCAN+rVV10": {"top": {"ionisation_energy": 7.49, "electron_affinity": 3.38}, "bottom": {"ionisation_energy": 7.49, "electron_affinity": 3.38}, "gap": 4.12}, "one-shot HSE06": {"top": {"ionisation_energy": 8.23, "electron_affinity": 2.95}, "bottom": {"ionisation_energy": 8.23, "electron_affinity": 2.95}, "gap": 5.28}, "HSE06": {"top": {"ionisation_energy": 8.21, "electron_affinity": 3.04}, "bottom": {"ionisation_energy": 8.21, "electron_affinity": 3.04}, "gap": 5.17}}, "the_crystal's_edges": {"r²SCAN+rVV10": {"top": {"ionisation_energy": 7.87, "electron_affinity": 3.3}, "bottom": {"ionisation_energy": 7.87, "electron_affinity": 3.3}, "gap": 4.57}, "one-shot HSE06": {"top": {"ionisation_energy": 8.62, "electron_affinity": 2.83}, "bottom": {"ionisation_energy": 8.62, "electron_affinity": 2.83}, "gap": 5.8}, "HSE06": {"top": {"ionisation_energy": 8.64, "electron_affinity": 2.93}, "bottom": {"ionisation_energy": 8.64, "electron_affinity": 2.93}, "gap": 5.71}}}, "r²SCAN+rVV10_structure": {"about": "Coordinations are Hoppe's effective ones, with their weighted bond lengths. An anion's charge is Bader's, with its hydrogens'. A face's anions are those down to 1.2 Å under its outer layer of cations.", "space_group_within_0.05_A": "Pc", "its_cut_leaves_two_like_faces": true, "the_crystal": {"coordination": 6.8, "bond_A": 2.139, "bader_charge_e": 2.67, "anions": ["4 O on 3 cations at 2.11 Å, -1.33 e", "4 O on 4 cations at 2.18 Å, -1.34 e"]}, "layers_of_cations_from_the_top": {"coordination": [5.4, 6.8, 6.8, 5.4], "bond_A": [2.079, 2.143, 2.143, 2.079], "bader_charge_e": [2.58, 2.66, 2.66, 2.58]}, "spacings_between_them_A": [2.247, 2.705, 2.247], "their_changes_from_the_crystal's_percent": [-4.1, 0.4, -4.2], "each_face's_anions_and_any_foreign_ones_inside": {"top": ["2 O on 2 cations at 1.98 Å, -1.22 e", "2 O on 4 cations at 2.22 Å, -1.37 e"], "bottom": ["2 O on 2 cations at 1.98 Å, -1.22 e", "2 O on 4 cations at 2.22 Å, -1.37 e"]}, "cell_A": [[5.158, 0.003, 0.0], [-0.016, 5.196, 0.0], [0.0, 0.0, 23.2]], "fractional_positions": {"O": "0.4056 0.8187 0.6989; 0.9069 0.6469 0.6984; 0.4788 0.2588 0.6206; 0.9829 0.2226 0.6204; 0.9941 0.7461 0.5936; 0.4911 0.7365 0.5936; 0.6096 0.1130 0.5180; 0.1137 0.3633 0.5173; 0.1137 0.8633 0.4826; 0.6096 0.6130 0.4819; 0.4911 0.2365 0.4064; 0.9940 0.2461 0.4064; 0.9828 0.7226 0.3796; 0.4787 0.7588 0.3794; 0.9067 0.1467 0.3016; 0.4054 0.3187 0.3011", "Zr": "0.7231 0.9202 0.6572; 0.7379 0.4437 0.5582; 0.7378 0.9437 0.4418; 0.7230 0.4201 0.3428", "Hf": "0.2220 0.5536 0.6530; 0.2394 0.0366 0.5584; 0.2393 0.5366 0.4416; 0.2219 0.0535 0.3469"}}, "notes_on_the_results": {"doubts": ["It isn't the lowest form, as even at the crystal's own lattice a film that we count as having left this phase lies 0.31 J/m² lower in r²SCAN+rVV10."]}, "run_times": ["a crystal's r²SCAN+rVV10 relaxation in VASP, with steps from PET-MAD, 5 runs (12 to 24 atoms): 246 to 776 s each on 16 vCPUs (AMD EPYC, Intel Xeon).", "a search of the faces with the learned potential PET-MAD, 2 runs (24 atoms): 116 to 283 s each on 16 vCPUs (AMD EPYC, Intel Xeon).", "a film's r²SCAN+rVV10 relaxation in VASP, with steps from PET-MAD, 4 runs (24 atoms): 225 to 1,046 s each on 16 vCPUs (AMD EPYC, Intel Xeon).", "relaxations with the learned potential PET-MAD, 4 runs (24 atoms): 39 to 68 s each on 8 vCPUs (AMD EPYC).", "a film's single points in VASP, in r²SCAN+rVV10, r²SCAN, PBEsol and the LDA, with Bader's charges by critic2 (24 atoms): 380 s on 16 vCPUs (AMD EPYC).", "a film's one-shot HSE06 single point in VASP, after one in r²SCAN+rVV10 (24 atoms): 255 s on 16 vCPUs (AMD EPYC).", "a film's HSE06 single point in VASP, after one in r²SCAN+rVV10 (24 atoms): 1,112 s on 16 vCPUs (Intel Xeon).", "a crystal's single points in VASP, in r²SCAN+rVV10, r²SCAN, PBEsol and the LDA, with Bader's charges by critic2 (12 atoms): 218 s on 8 vCPUs (AMD EPYC).", "a crystal's one-shot HSE06 single point in VASP, after one in r²SCAN+rVV10, 3 runs (12 atoms): 122 to 210 s each on 8 vCPUs (AMD EPYC).", "a crystal's HSE06 single point in VASP, after one in r²SCAN+rVV10 (12 atoms): 890 s on 16 vCPUs (AMD EPYC).", "a crystal's single points in VASP, in r²SCAN+rVV10, r²SCAN, PBEsol and the LDA, with Bader's charges by critic2, 2 runs (12 atoms): 169 to 322 s each on 16 vCPUs (AMD EPYC).", "a crystal's HSE06 single point in VASP, after one in r²SCAN+rVV10, 2 runs (12 atoms): 929 to 1,161 s each on 32 vCPUs (AMD EPYC)."]}